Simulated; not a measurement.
{"formula": "Hf2Zn2In", "space_group": "P4/mbm", "property": "Bader charges", "method": {"name": "r²SCAN, with Bader's analysis of the density", "program": "our DFT code", "known_error": "In our tests on over 100 crystals, our DFT code's and VASP's mean charges of an element differed by 0.01 e in the median, and by about 0.3 e at most, in perchlorates, where our DFT code's match a calculation with all the electrons."}, "notes": ["A Bader charge is not an oxidation state: in a salt it's usually smaller, and in an alloy it also counts how the atoms share the space.", "Our own script averages the atoms' charges, and gives any maximum of the density on a bond between two like atoms of a non-metal or metalloid to those atoms.", "Electrons between the atoms, as in an electride, count as an atom's unless the density has a maximum there.", "The values leave out spin–orbit coupling."], "caution": "The crystal's structure or ground state is in some doubt; see the notes after the results.", "structure": {"cell": {"a": 7.355, "c": 3.405}, "sites": [["Hf", "4g", 0.177, 0.677, 0], ["Zn", "4h", 0.3813, 0.8813, 0.5], ["In", "2b", 0, 0, 0.5]], "relaxed_in": "r²SCAN", "starting_structure": "a calculated one from the Alexandria database"}, "values": {"mean_charges_e": {"Hf": 1.28, "Zn": -1.06, "In": -0.43}, "mean_basin_volumes_Å3": {"Hf": 16.2, "Zn": 18.2, "In": 23.3}}, "ground_state": {"method": "r²SCAN", "program": "our DFT code", "energy_above_hull_meV_per_atom": 49, "magnetic_order": "none"}, "notes_on_the_results": {"notes": ["The remaining notes are on the crystal's structure and ground state.", "Started from a learned potential's guess instead, DFT relaxes the crystal into another form, with space group P4/mbm and 18.51 Å³ per atom, which is 34 meV per atom lower.", "The crystal lies 49 meV per atom above another structure of this formula, one from OQMD in space group Cmmm."]}, "run_times": {"this_property": ["Our DFT code, r²SCAN single point with Bader charges (10 atoms, 500 k-points): 70 s on 4 vCPUs (Intel Xeon)."]}}